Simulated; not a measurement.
{"formula": "Tc", "space_group": "P6_3/mmc", "property": "sound speeds, the Debye temperature, and rough estimates of the thermal conductivity", "method": {"name": "Christoffel's equation for sound, starting from the crystal as relaxed in SCAN", "program": "VASP 6.6.1", "run_in": "SCAN", "by_quantity": ["Debye temperature, longitudinal speed of sound, transverse speed of sound: SCAN, from the elastic constants"], "in_general": "The elastic constants, from strained cells in the ground state's own method, give the speeds and the Debye temperature. Cahill's model gives the conductivity of a glass, and Slack's formula a rough one for the crystal, with no scattering calculated and the anharmonicity guessed from Poisson's ratio. In our test on 51 measured crystals, with r²SCAN's elastic constants, Slack's was typically off by a factor of 2.6, either way. The ground state's own program gives the stresses. Our own scripts fit the elastic constants to them, and apply the published formulas."}, "values": {"longitudinal_sound_speed_of_a_polycrystal_in_km/s": 6.62, "shear_sound_speed_of_a_polycrystal_in_km/s": 3.37, "Debye_mean_of_the_sound_speeds_in_km/s": 3.76, "highest_sound_speed_in_any_direction_in_km/s": 7.13, "lowest_sound_speed_in_any_direction_in_km/s": 3.02, "acoustic_impedance_of_a_polycrystal_in_MRayl": 76.4, "Debye_temperature_from_the_elastic_constants_in_K": 463, "least_lattice_thermal_conductivity_at_300_K_by_Cahill's_model_in_W/(m_K)": 1.07, "lattice_thermal_conductivity_at_300_K_by_Slack's_formula_in_W/(m_K)": null}, "structure": {"cell": {"a": 2.727, "c": 4.373}, "sites": [["Tc", "2c", "1/3", "2/3", 0.25]], "relaxed_in": "SCAN", "starting_structure": "a measured one from the Crystallography Open Database"}, "notes_on_the_results": {"notes": ["Sound, from the elastic constants by VASP's SCAN: in a polycrystal 6.62 km/s lengthwise and 3.37 in shear, from a bulk modulus of 332 GPa, a shear modulus of 131 GPa and a density of 11.55 g/cm³. Its acoustic impedance is 76.4 MRayl.", "The three waves' speeds in km/s are 6.77, 3.41 and 3.02 along a; 7.13, 3.02 and 3.02 along c. Over all directions they range from 3.02 to 7.13.", "Debye temperature: 463 K, from a mean speed of 3.76 km/s, which is over the single crystal's directions and weights the slowest waves most.", "Cahill's model gives 1.07 W/(m K) at 300 K for the conductivity that its lattice would have as a glass, which is roughly the least that it could have.", "In SCAN it is a metal, whose electrons carry and scatter heat, so Slack's estimate is left out."]}, "run_times": {"this_calculation": ["The learned potential PET-OMat, finite-difference Hessian to precondition DFT's relaxation, 4 runs (2 atoms): 1 to 8 s each on 4 vCPUs (AMD EPYC), summing to 18 s.", "VASP, SCAN relaxation in a fixed cell for the elastic constants, 2 runs (2 atoms, 17,100 k-points, 1 step): 69 to 71 s each on 16 vCPUs (Intel Xeon).", "VASP, SCAN relaxation in a fixed cell for the elastic constants, 2 runs (2 atoms, 17,100 k-points, 10 steps): 39 to 43 min each on 32 vCPUs.", "Together these used 45 vCPU-hours."]}}